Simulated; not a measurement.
{"formula": "Ca6IrSb2", "space_group": "P-62m", "property": "Mössbauer parameters", "of": {"nucleus": "193Ir"}, "method": {"name": "r²SCAN+rVV10", "program": "dft", "known_error": "In our tests its isomer shifts missed 7 measured ones by 0.12 mm/s on average, of a range of 2.5, but none was in an alloy."}, "notes": ["The parameters are for atoms at rest. They are calculated with harder PAW data than usual. Velocities are for the γ ray of 73 keV.", "The hyperfine field rests on the calculated magnetic order, leaves out its orbital and dipolar parts, which can be as large, and isn't given as a value. It has hardly been tested at this nucleus, and may be several times off.", "The isomer shift is against Ir metal, from the density at the nucleus by a straight line that is fitted to the measured shifts of 7 sites. So few sites make the known error itself unsure, and five of them are complex ions, which we calculated in salts of our own choice. We have compared this nucleus's splitting with measurement in only one oxide, where they agreed.", "Spin–orbit coupling is left out, which can move the gradients at and beside Ir and Sb. In our tests it moved some heavy elements' by next to nothing, and Bi's in Bi₂Se₃ by over half.", "The remaining notes are on the crystal's structure and ground state.", "r²SCAN+rVV10 can give a metal moments that are too large, or that the real one lacks, and can choose the wrong order."], "caution": "Some of these results are doubtful; see the notes after them.", "values": {"sites": {"Ir": {"isomer_shift_mm_per_s": 1.55, "quadrupole_splitting_mm_per_s": null, "contact_hyperfine_field_T": null}}}, "structure": {"cell": {"a": 8.153, "c": 4.5}, "sites": [["Ca", "3f", 0.3981, 0, 0], ["Ca", "3g", 0.7601, 0, 0.5], ["Ir", "1a", 0, 0, 0], ["Sb", "2d", "1/3", "2/3", 0.5]], "relaxed_in": "r²SCAN+rVV10", "starting_structure": "a calculated one from the Alexandria database"}, "ground_state": {"method": "r²SCAN+rVV10", "program": "dft", "energy_above_hull_meV_per_atom": 31, "magnetic_order": "antiferromagnetic"}, "notes_on_the_results": {"notes": ["At Ir the quadrupole splitting comes out as 0.52 mm/s in size. That isn't given as a value, since a coarser mesh of k-points changes it by 0.21 mm/s.", "At Ir the calculation gives a contact hyperfine field of size 118.5 T.", "The remaining notes are on the crystal's structure and ground state.", "Spin–orbit coupling takes the ground state's density of states at the Fermi level from 0.42 to 0.32 per eV per atom."]}, "run_times": {"this_property": ["r²SCAN+rVV10 single point with electric field gradients, 2 runs (18 atoms, spin-polarised, 800 eV cutoff): 3.5 min (6×6×6 k-mesh) and 4.3 min (448 k-points) on 16 vCPUs (AMD EPYC)."]}}